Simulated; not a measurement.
{"formula": "CrSi2", "space_group": "P6_222", "property": "self-trapping of a carrier as a small polaron", "of": {"carrier": "hole"}, "method": {"name": "r²SCAN supercell at one k-point, searched from several distortions in PBEsol, with the carrier's self-interaction avoided by taking its energy from an orbital of the distorted, neutral cell and its forces from a run with a twentieth of it, and corrected for the cell's size", "program": "VASP 6.6.1, with our DFT code for the permittivities, and pydefect 0.10.1 for the correction", "known_error": "In 34 cases in oxides and halides, of which only three were free holes, it agreed with measurement on whether a carrier traps itself."}, "notes": ["The remaining notes are on the crystal's structure and ground state.", "A real form can lie above another if it is made at high pressure or temperature. DFT can also misrank two forms, as r²SCAN puts rutile above anatase, and hcp Co above bcc.", "r²SCAN puts the magnetic metals Cr, Fe and Co too low in energy beside many of their compounds, so one that has been made can seem unstable, most of all where that element is among its competing phases.", "In an intermetallic compound, boride, carbide or silicide of a transition metal, the gap in r²SCAN can be too wide as well as too narrow."], "caution": "Some of these results are doubtful; see the notes after them.", "values": {"trapping_energy_eV": null}, "structure": {"cell": {"a": 4.365, "c": 6.314}, "sites": [["Cr", "3c", 0.5, 0, 0], ["Si", "6i", 0.1662, 0.3324, 0]], "relaxed_in": "r²SCAN", "starting_structure": "a measured one from the Crystallography Open Database"}, "ground_state": {"method": "r²SCAN", "program": "our DFT code", "energy_above_hull_meV_per_atom": 21, "magnetic_order": "none"}, "notes_on_the_results": {"notes": ["The supercell has 72 atoms, and its images lie 9.9 Å apart. In that cell, at one mean-value k-point, away from Γ, VASP relaxed four starting distortions with PBEsol. In r²SCAN, at that k-point, the undistorted cell's highest filled orbital is 97% on Cr, counting only what lies within spheres about the atoms. The hole's level is the energy of the highest filled orbital of the distorted, neutral cell.", "Self-trapping energy: not settled, since from one starting structure its level reached the other band edge, which a semilocal gap puts too near, and the method can't follow it there.", "No starting structure that finished left the hole localised.", "The remaining notes are on the crystal's structure and ground state.", "The crystal lies 21 meV per atom above another structure of this formula, one from the Materials Project in space group I4/mmm."]}, "run_times": {"this_property": ["Our DFT code, r²SCAN single point (9 atoms, 108 k-points): 5 s on 4 vCPUs (AMD EPYC).", "Our DFT code, r²SCAN DFPT Γ-point phonons, permittivity and Born charges with their ground state (9 atoms, 486 k-points, 486-point k-mesh for the density and further k-points of its own for the field's response): 30 s on 16 vCPUs (AMD EPYC)."]}}